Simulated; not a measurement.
{"formula": "LaCu2Si", "space_group": "R-3m", "property": "optical response and colour of a metal", "method": {"name": "r²SCAN", "program": "dft", "known_error": "In our tests on 21 metals, its reflectance near 633 nm missed the measured one by 4 percentage points in the median, but by 19 to 28 in copper, TiN and AuAl₂, and in an earlier test by 38 in VN."}, "notes": ["The spectrum is that of independent particles, without local fields or spin–orbit coupling. The free electrons' damping isn't calculated, but taken as 0.1 eV. The transitions between bands are smeared by 0.1 eV, and their lifetimes, which would smooth peaks and dips, are left out.", "A reflectance is a flat surface's at normal incidence, and the colour is that of its mirror reflection in daylight. They and ε are means over polarisations. The film is free-standing and has that mean ε, and the sunlight is AM1.5G. The sphere is far smaller than the wavelength, and a value for a range is a mean over photon energy. The dip is the lowest clear local minimum from 390 to 750 nm, and its place is only rough.", "r²SCAN puts the filled d bands of Cu too high, so any transitions from them begin too low, in a true metal by some tenths of an eV. r²SCAN misplaces the f levels of La, so the transitions from or to them are unreliable.", "The lowest plasmon is taken as the first energy at which ε₁ rises through zero with an ε₂ under 2, or under 5 if that zero is sharp. The strongest peak of energy loss can lie far higher. Over 8 eV ε₁ often grazes zero, so the plasmon can be many eV wide, and another zero could have counted. Its energy hasn't been tested against measurement."], "structure": {"cell": {"a": 4.09, "c": 15.349}, "sites": [["La", "3a", 0, 0, 0], ["Cu", "6c", 0, 0, 0.1985], ["Si", "3b", 0, 0, 0.5]], "relaxed_in": "r²SCAN", "starting_structure": "a calculated one from the Alexandria database"}, "values": {"unscreened_plasma_energy_of_free_electrons_eV": 4.94, "least_unscreened_plasma_energy_over_polarisations_eV": 3.47, "polarisation_of_plasmon_and_onset": "across c", "lowest_plasmon_eV": 12.78, "interband_onset_eV": null, "reflectance_percent": {"450 nm": 43, "550 nm": 53, "633 nm": 51, "650 nm": 50}, "permittivity_at_633_nm": {"ε1": -0.48, "ε2": 16}, "dip_in_reflectance": {"wavelength_nm": 400, "reflectance_percent": 37}, "interband_ε2": {"0.5 eV": 47, "0.75 eV": 40, "1 eV": 27, "1.25 eV": 16, "1.5 eV": 15, "2 eV": 15, "3 eV": 8.0, "5 eV": 7.2}, "plasmonic_quality_−ε1/ε2_at_633_nm": 0.03, "colour_CIELAB": {"L*": 77, "a*": -4, "b*": 9, "C*": 10}, "sunlight_absorbed_by_an_opaque_piece_percent": 42, "daylight_through_a_10_nm_film_percent": 31, "width_of_hyperbolic_range_eV": 0.0, "absorption_of_a_small_sphere_in_water_um2_per_um3": {"400 to 700 nm": 22, "700 to 1350 nm": 7.0}, "mean_interband_ε2_from_800_to_2500_nm": 28}, "ground_state": {"method": "r²SCAN", "program": "dft", "energy_above_hull_meV_per_atom": 82, "magnetic_order": "none"}, "notes_on_the_results": {"notes": ["The free electrons' plasma energy is 4.94 eV (5.5 across c and 3.5 along c). The plasmon is given for light polarised across c, where the crystal conducts best. That polarisation's ε₁ first rises through zero at 3.09 eV, but with an ε₂ of 7.9 that is too damped to count as a plasmon. The lowest zero that is sharp, or has little loss, is the plasmon at 12.78 eV.", "Up to 8 eV, the mean ε₂ of the transitions between bands has local peaks of 47 at 0.5 eV and 10 at 3.9 eV. For light polarised across c, the ε₂ of the transitions between bands is already over 1 at 0.3 eV, the lowest energy that is looked at, so no onset is given. A clear window, in which it stays under 1 just above the plasmon, is looked for only where the plasmon lies under 5 eV.", "At 633 nm, by axis, ε is −2.4 + 15i across c and 3.3 + 17i along c. Depending on the polarisation, it reflects 52% across c and 48% along c, a contrast of 5 points by the unrounded values.", "The absorption of a small sphere of it in water has no strong, clear peak between 0.5 and 5 eV, but rises to 68 μm² per μm³ by 5 eV. The sphere's plasmon needs ε₁ near −3.5 and a small ε₂.", "From 1.29 eV to 2.12 eV, ε₁ is negative for one polarisation and positive for another, and that is the widest of several such stretches. But to count as hyperbolic it has to be larger in size than ε₂ in both, and no such range is 0.05 eV wide. Within that stretch it comes nearest at 1.79 eV, where ε is −3.1 + 12i across c and 3.5 + 15i along c."]}, "run_times": {"this_property": ["r²SCAN single point with independent-particle optics (4 atoms, 972 k-points, 62 bands, k·p interpolation between the k-points): 49 s on 4 vCPUs (Intel Xeon)."]}}